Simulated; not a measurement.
{"formula": "CsGeBr3", "space_group": "Pm-3m", "property": "phonon spectrum", "method": {"name": "harmonic phonons by finite displacements in r²SCAN+rVV10", "program": "Our DFT code for the forces and phonopy 4.13 for the interpolation, with our own scripts for the force constants and sums", "known_error": "In our tests of r²SCAN, 11 of 136 crystals with a measured structure had an imaginary mode, and in 7 crystals whose lowest mode was at 20i to 73i cm⁻¹, VASP's lay within 9 cm⁻¹ of it."}, "notes": ["The force constants are from frozen waves at 6 distinct wavevectors, on a superlattice that is at least 19 Å across.", "The LO–TO splitting is from Born charges and ε∞ found by perturbation theory in our DFT code with r²SCAN.", "The optical frequencies at Γ are without the shift of the longitudinal modes.", "The zone's boundary is listed only where a wave doubles the cell.", "The dispersion's lines are in the reciprocal axes of the conventional cell, and run from Γ up to the wave that doubles the primitive cell. A point with * is interpolated, which is least sure for the lowest branches, and can make a real mode imaginary. At ζ = 0 the longitudinal modes have their shift for that direction.", "A negative frequency is an imaginary one.", "The remaining notes are on the crystal's structure and ground state.", "A real form can lie above another if it is made at high pressure or temperature. DFT can also misrank two forms, as r²SCAN puts rutile above anatase, and hcp Co above bcc."], "caution": "Some of these results are doubtful; see the notes after them.", "values": {"has_imaginary_modes": true, "most_imaginary_frequency_cm-1": -99, "most_imaginary_at": "Γ", "highest_frequency_cm-1": 187, "optical_frequencies_at_gamma_cm-1": [-99, -99, -99, 49, 49, 49, 58, 58, 58, 81, 81, 81], "highest_longitudinal_frequency_at_gamma_cm-1": 161, "frequencies_at_zone_boundary_cm-1": {"X": [-93, -93, 39, 39, 42, 42, 56, 64, 65, 66, 66, 75, 75, 152, 154], "M": [-88, 28, 42, 42, 43, 63, 64, 64, 65, 65, 87, 136, 152, 152, 161], "R": [27, 27, 27, 44, 44, 44, 86, 86, 86, 136, 136, 155, 155, 155, 166]}, "dispersion_cm-1": {"(ζ, 0, 0)": {"ζ = 0": [-99, -99, 0, 0, 0, 46, 49, 49, 58, 58, 58, 81, 81, 81, 161], "ζ = 1/8*": [-98, -98, 11, 11, 26, 49, 49, 53, 59, 59, 59, 80, 80, 89, 173], "ζ = 1/4*": [-96, -96, 22, 22, 41, 48, 48, 61, 61, 62, 62, 79, 79, 107, 187], "ζ = 3/8*": [-94, -94, 32, 32, 45, 45, 51, 63, 64, 64, 65, 77, 77, 127, 180], "ζ = 1/2": [-93, -93, 39, 39, 42, 42, 56, 64, 65, 66, 66, 75, 75, 152, 154]}, "(ζ, ζ, 0)": {"ζ = 0": [-99, -99, 0, 0, 0, 46, 49, 49, 58, 58, 58, 81, 81, 81, 161], "ζ = 1/8*": [-97, -48, 16, 24, 32, 49, 51, 55, 58, 60, 62, 80, 87, 90, 165], "ζ = 1/4": [-93, 30, 32, 45, 50, 51, 59, 62, 62, 74, 77, 104, 110, 116, 173], "ζ = 3/8*": [-89, 32, 41, 44, 44, 56, 64, 64, 64, 71, 84, 124, 132, 150, 173], "ζ = 1/2": [-88, 28, 42, 42, 43, 63, 64, 64, 65, 65, 87, 136, 152, 152, 161]}, "(ζ, ζ, ζ)": {"ζ = 0": [-99, -99, 0, 0, 0, 46, 49, 49, 58, 58, 58, 81, 81, 81, 161], "ζ = 1/8*": [-46, -46, 26, 26, 36, 51, 55, 55, 56, 63, 63, 87, 87, 91, 159], "ζ = 1/4*": [34, 34, 44, 47, 51, 51, 73, 75, 75, 105, 105, 112, 116, 116, 174], "ζ = 3/8*": [34, 34, 35, 44, 44, 44, 83, 83, 83, 124, 124, 130, 152, 152, 185], "ζ = 1/2": [27, 27, 27, 44, 44, 44, 86, 86, 86, 136, 136, 155, 155, 155, 166]}}, "density_of_states": {"bin_width_cm-1": 10, "percent_of_modes": [0, 0, 3, 11, 15, 12, 9, 10, 8, 3, 3, 3, 4, 3, 3, 3, 2, 4, 1], "percent_imaginary": 4.5}, "mean_frequency_cm-1": null, "zero_point_energy_meV_per_atom": null, "vibrational_entropy_J_per_K_mol_atoms": null, "isochoric_heat_capacity_J_per_K_mol_atoms": null}, "measured": ["Measured on CsGeBr3 (R3m): highest zone-centre phonon 160 cm⁻¹ (powder, unpolarised Raman)."], "structure": {"cell": {"a": 5.493}, "sites": [["Cs", "1a", 0, 0, 0], ["Ge", "1b", 0.5, 0.5, 0.5], ["Br", "3c", 0, 0.5, 0.5]], "relaxed_in": "r²SCAN+rVV10", "starting_structure": "a calculated one from the Materials Project"}, "ground_state": {"method": "r²SCAN+rVV10", "program": "our DFT code", "energy_above_hull_meV_per_atom": 8, "magnetic_order": "none"}, "notes_on_the_results": {"notes": ["There are imaginary modes at 4 of the 6 wavevectors that were calculated. The lowest calculated mode is 99i cm⁻¹ at Γ. It has 58% of its kinetic energy on Ge and 42% on Br. Ge moves furthest. So the crystal would distort at 0 K, unless zero-point motion prevents it. Heat can make such a structure stable, which harmonic phonons can't show.", "The sums over the modes don't count as values, since they need every mode to be real. With every imaginary mode, which is 4.5% of all, taken as a real one of the same size, the sums over the zone give a mean frequency of 78 cm⁻¹, a zero-point energy of 14.5 meV per atom, and at 298 K an entropy of 52.7 and a heat capacity of 24.6 J/(K·mol of atoms).", "The remaining notes are on the crystal's structure and ground state.", "The crystal lies 8 meV per atom above another structure of this formula, one from the Materials Project in space group R3m.", "At its size, the gap in r²SCAN+rVV10 is typically 20 to 40% too narrow, by our tests, and can be under half the real one."]}, "run_times": {"this_property": ["Our DFT code, r²SCAN+rVV10 single point (5 atoms, 8×8×8 k-mesh): 8 s on 4 vCPUs (AMD EPYC).", "Our DFT code, r²SCAN+rVV10 single point, 15 runs: from 13 s (5 atoms, 8×8×8 k-mesh) to 41 s (20 atoms, 128 k-points) on 16 vCPUs (AMD EPYC), summing to 6.0 min.", "Our DFT code, r²SCAN DFPT permittivity and Born charges with their ground state (5 atoms, 256 k-points, 11×11×11 k-mesh for the density and further k-points of its own for the field's response): 54 s on 4 vCPUs (AMD EPYC).", "phonopy, phonon spectrum and thermal properties from given force constants (5 atoms): 2 s on 4 vCPUs (AMD EPYC).", "phonopy, phonon density of states from given force constants (5 atoms): 2 s on 4 vCPUs (AMD EPYC).", "phonopy, phonon dispersion from given force constants (5 atoms): 2 s on 4 vCPUs (AMD EPYC).", "Together these used 1.7 vCPU-hours."]}}